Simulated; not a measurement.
{"formula": "Y2Hf3Ge4", "space_group": "P4_12_12", "property": "relaxed structure and formation energy", "method": {"name": "r²SCAN", "program": "dft", "known_error": "On alloys and other crystals with few anions or none in our tests, it missed measured formation enthalpies by 0.05 eV per atom and volumes by 1.5% on average. Its competing phases and elements may have used any of our builds. Put on one zero, their energies agreed within 0.13 meV per atom in nine of ten, but about one magnetic run in fifty ended in another state."}, "notes": ["A learned potential took the relaxation's first steps, and DFT finished it. No distortion of lower symmetry was looked for, except any that an order of spins or orbitals brings, so the crystal may be unstable against one.", "The values with spin–orbit coupling rest on a further run, with no atom moved and the spins started along c. All the others leave it out.", "The hull is built from a list of measured and predicted phases of these elements, in the same method. Most of those were relaxed by a learned potential and then loosely by DFT, which in a few left the potential's cell as it was.", "In our tests the cohesive energies of 22 transition metals missed by 0.4 eV per atom on average, and a compound carries its elements' errors in proportion.", "The states at the Fermi level are averaged over about 0.1 eV.", "A label such as Hf1 counts that element's sites, in the structure's order.", "The formation energy is relative to hcp Y (ferromagnetic in r²SCAN, unlike the real metal; the moments lower that metal by about 40 meV per Y atom), hcp Hf and diamond Ge."], "caution": "Some of these results are doubtful; see the notes after them.", "values": {"formation_energy_eV_per_atom": -0.902, "energy_above_hull_meV_per_atom": 0, "cohesive_energy_eV_per_atom": 5.66, "band_gap_eV": 0.0, "states_at_fermi_level_per_eV_per_atom": 0.58, "unenhanced_sommerfeld_coefficient_mJ_per_K2_per_mol_of_atoms": 1.36, "density_g_per_cm3": 9.07, "volume_Å3_per_atom": 20.41, "magnetic_order": "ferromagnetic", "kind_of_order_is_decided_in_this_method": false, "net_moment_μB_per_formula_unit": 0.25, "formation_energy_with_spin_orbit_eV_per_atom": -0.903, "band_gap_with_spin_orbit_eV": 0.0, "dimensions_of_bonding": 3, "is_polar": false, "nearest_neighbours_Å": {"Hf–Ge": 2.7, "Y–Ge": 2.89}, "neighbours": {"Y": "7 Ge at 2.89 to 3.18 Å, 4 Hf (1 at 3.44, 1 at 3.47 and 2 at 3.50 Å) and 1 Y at 3.64 Å", "Hf1": "6 Ge (2 at 2.81, 2 at 2.85 and 2 at 2.90 Å), 4 Hf at 3.20 Å and 4 Y (2 at 3.44 and 2 at 3.47 Å)", "Hf2": "6 Ge at 2.70 to 2.85 Å, 2 Hf at 3.20 Å and 2 Y at 3.50 Å", "Ge1": "5 Hf at 2.70 to 2.85 Å, 1 Ge at 2.81 Å and 3 Y (1 at 2.90, 1 at 3.02 and 1 at 3.18 Å)", "Ge2": "4 Hf at 2.70 to 2.90 Å, 1 Ge at 2.81 Å and 4 Y (1 at 2.89, 1 at 3.08 and 2 at 3.15 Å)"}, "lowest_mixture_of_other_formulas": [{"formula": "Hf5Ge4", "space_group": "Pnma", "share_of_atoms": 0.6, "formation_energy_eV_per_atom": -0.763, "structure_is_from": "the Materials Project"}, {"formula": "Y4Ge3", "space_group": "I-43d", "share_of_atoms": 0.311, "formation_energy_eV_per_atom": -1.013, "structure_is_by_analogy": true}, {"formula": "YGe", "space_group": "Cmcm", "share_of_atoms": 0.089, "formation_energy_eV_per_atom": -0.977, "structure_is_from": "the Materials Project"}], "energy_above_that_mixture_meV_per_atom": -43}, "structure": {"cell": {"a": 7.374, "c": 13.513}, "sites": [["Y", "8b", -0.0003, 0.3388, 0.0316], ["Hf", "4a", 0.6693, 0.6693, 0], ["Hf", "8b", 0.0042, 0.16, 0.6252], ["Ge", "8b", 0.0334, 0.703, 0.9316], ["Ge", "8b", 0.1307, 0.1986, 0.8237]], "relaxed_in": "r²SCAN", "before_relaxation": {"source": "a calculated one from the Materials Cloud three-dimensional crystals database, as copied in the data set Massive Atomic Diversity", "space_group": "P4_12_12", "cell": {"a": 7.308, "c": 13.39}, "sites": [["Y", "8b", 0.0009, 0.3393, 0.0319], ["Hf", "4a", 0.6701, 0.6701, 0], ["Hf", "8b", 0.0035, 0.1578, 0.625], ["Ge", "8b", 0.0353, 0.7021, 0.9318], ["Ge", "8b", 0.1328, 0.1998, 0.823]]}}, "notes_on_the_results": {"notes": ["Another structure of this formula, one from Alexandria in space group P2_1/c, lies 3 meV per atom above the crystal, which counts as a tie, and has nearly the same volume.", "The magnetic order is undecided, since the lowest states are too close to rank with confidence. DFT often gives a metal weak moments that the real one lacks, so this one's may not be real.", "Its states at the Fermi level have no value with spin–orbit coupling, since the ground state and the further runs with it and without it don't all have the same net moment, which may or may not be the coupling's doing."]}, "run_times": {"relaxation_and_ground_state": ["The learned potential PET-MAD, first guess at the structure, which DFT may not use (36 atoms): 12 s on 4 vCPUs (AMD EPYC).", "r²SCAN single point (36 atoms, 18 k-points, spin-polarised): 1.9 min on 4 vCPUs (AMD EPYC).", "r²SCAN single point, 10 runs: from 26 s (36 atoms, 75 k-points, light settings) to 7.0 min (72 atoms, 32 k-points, spin-polarised, light settings) on 16 vCPUs (AMD EPYC), summing to 23 min.", "r²SCAN relaxation (36 atoms, 75 k-points, spin-polarised, 5 steps): 2.8 min on 16 vCPUs (AMD EPYC).", "r²SCAN single point with band energies (36 atoms, 128 k-points, bands at 58 k-points, spin-polarised): 3.7 min on 16 vCPUs (AMD EPYC).", "r²SCAN single point with density of states (36 atoms, 32 k-points, 256-point k-mesh for the density of states, spin-polarised): 2.5 min on 16 vCPUs (AMD EPYC).", "r²SCAN+SOC single point with density of states (36 atoms, 32 k-points, 256-point k-mesh for the density of states): 8.2 min on 16 vCPUs (AMD EPYC).", "Together these used 11 vCPU-hours."]}}